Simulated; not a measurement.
{"formula": "NbV5Ir2", "space_group": "P-4m2", "property": "electric field gradients and quadrupole couplings", "method": {"name": "r²SCAN", "program": "dft", "known_error": "These runs use's own PAW data, which differ from the ground state's."}, "notes": ["The gradients are for atoms at rest. Vzz is the tensor's principal value of largest size. A coupling is the size of eQVzz/h, for the isotope's tabulated quadrupole moment Q (Stone, IAEA, INDC(NDS)-0833, 2021). A site's number counts its element's sites in the structure's order.", "Spin–orbit coupling is left out, which can move the gradients at and beside Ir. In our tests it moved some heavy elements' by next to nothing, and Bi's in Bi₂Se₃ by over half."], "caution": "Some of these results are doubtful; see the notes after them.", "structure": {"cell": {"a": 4.822, "c": 4.849}, "sites": [["Nb", "1a", 0, 0, 0], ["V", "1d", 0, 0, 0.5], ["V", "4k", 0.2521, 0.5, 0.2533], ["Ir", "2g", 0, 0.5, 0.7437]], "relaxed_in": "r²SCAN", "starting_structure": "a calculated one from the Open Quantum Materials Database"}, "values": {"sites": {"Nb": {"Vzz_1e21_V_per_m2": 12.1, "asymmetry": 0.0, "isotope": "93Nb", "quadrupole_coupling_size_MHz": 93.5, "highest_NQR_line_MHz": 15.6}, "V1": {"Vzz_1e21_V_per_m2": 1.28, "asymmetry": 0.0, "isotope": "51V", "quadrupole_coupling_size_MHz": 1.61, "highest_NQR_line_MHz": 0.345}, "V2": {"Vzz_1e21_V_per_m2": 0.4, "asymmetry": 0.83, "isotope": "51V", "quadrupole_coupling_size_MHz": 0.506, "highest_NQR_line_MHz": 0.1}, "Ir": {"Vzz_1e21_V_per_m2": -0.71, "asymmetry": 0.97, "isotope": "191Ir", "quadrupole_coupling_size_MHz": 13.9, "highest_NQR_line_MHz": 7.99}}}, "ground_state": {"method": "r²SCAN", "program": "dft", "energy_above_hull_meV_per_atom": 40, "magnetic_order": "none"}, "notes_on_the_results": {"notes": ["By Löwdin's projections in the DFT code, Ir's d orbitals hold 7.86 electrons, and dxy + dx²−y² − (dxz + dyz)/2 − dz² is 0.00, with z along the axis of Vzz. These counts move charge from anions to cations, so they compare only between sites with like neighbours, and to about 0.03 electron. A positive imbalance makes Vzz more positive, but uneven p orbitals, which aren't counted, often outweigh it.", "The gradient at Ir is less sure than the known error says.", "At Nb, V1 and V2, a coarser mesh of k-points may change the gradient by up to a quarter, or by 0.04 × 10²¹ V/m² where it is small.", "Where the asymmetry is near 1, Vzz's sign and axis say little."]}, "run_times": {"this_property": ["r²SCAN single point with electric field gradients (8 atoms, 3,528 k-points): 1.9 min on 4 vCPUs (Intel Xeon).", "r²SCAN single point with electric field gradients on a coarser k-mesh as a check (8 atoms, 1,694 k-points): 52 s on 4 vCPUs (Intel Xeon).", "r²SCAN single point (8 atoms, 700 k-points): 30 s on 4 vCPUs (AMD EPYC).", "Together these used 13 vCPU-minutes."]}}